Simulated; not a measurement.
{"formula": "Sc2CoSn2", "space_group": "I4_1/amd", "property": "magnetic ground state among collinear orders", "method": {"name": "r²SCAN", "program": "dft", "known_error": "On metals of V to Ni other than oxides and halides in our tests, it told rightly whether a magnet has a net moment or is an antiferromagnet in 82 of 96, made strong magnets' net moments 14% too large on average, and gave moments to 13 of 22 that have no magnetic order. Its competing phases and elements may have used any of our builds. Put on one zero, their energies agreed within 0.13 meV per atom in nine of ten, but about one magnetic run in fifty ended in another state."}, "notes": ["The moments are spins alone, and a site's is that within a sphere whose radius is about 0.4 of its atom's shortest bond.", "The values with spin–orbit coupling rest on a further run, with no atom moved and the spins started along c. All the others leave it out.", "The polarisation is averaged over about 0.1 eV.", "Moments that are too large can reverse the polarisation's sign, as they do in iron.", "r²SCAN puts the magnetic metals Cr, Fe and Co too low in energy beside many of their compounds, so one that has been made can seem unstable, most of all where that element is among its competing phases.", "In our tests r²SCAN made most magnetic metals' net moments too large, a few by over half. A weak moment can be several times too large, and even a large one may not be real."], "caution": "Some of these results are doubtful; see the notes after them.", "values": {"magnetic_order": "ferromagnetic", "kind_of_order_is_decided_in_this_method": true, "net_moment_μB_per_formula_unit": 0.99, "magnetisation_T": 0.11, "site_moments_μB": {"Co": 0.98}, "spin_polarisation_at_fermi_level_percent": 91, "with_spin_orbit": {"sizes_of_spin_moments_μB": {"Co": 0.98}, "net_spin_moment_μB_per_formula_unit": 0.99}, "without_it_on_the_same_k_points": {"sizes_of_spin_moments_μB": {"Co": 0.99}, "net_spin_moment_μB_per_formula_unit": 0.99}, "list_of_orders": [{"order": "parallel spins", "energy_meV_per_magnetic_atom": 0}, {"order": "spins opposed in none of the Co–Co pairs at 4.39 Å, half at 5.69 Å and none at 6.21 Å", "energy_meV_per_magnetic_atom": 18.6}, {"order": "spins opposed in half of the Co–Co pairs at 4.39 Å, 3/4 at 5.69 Å and all at 6.21 Å", "energy_meV_per_magnetic_atom": 33}, {"order": "spins opposed in half of the Co–Co pairs at 4.39 Å, 1/4 at 5.69 Å and all at 6.21 Å", "energy_meV_per_magnetic_atom": 33}, {"order": "spins opposed in all of the Co–Co pairs at 4.39 Å, half at 5.69 Å and none at 6.21 Å", "energy_meV_per_magnetic_atom": 46}]}, "structure": {"origin_choice": 2, "cell": {"a": 4.393, "c": 20.979}, "sites": [["Sc", "8e", 0, 0.25, 0.0569], ["Co", "4a", 0, 0.75, 0.125], ["Sn", "8e", 0, 0.25, 0.196]], "relaxed_in": "r²SCAN", "starting_structure": "a calculated one from the Alexandria database"}, "ground_state": {"method": "r²SCAN", "program": "dft", "energy_above_hull_meV_per_atom": 69}, "notes_on_the_results": {"notes": ["By their coarse meshes of k-points, the list's energies can be several meV off.", "Another structure of this formula, one built by analogy with a form of Sc₂CoSi₂, in space group C2/m, lies 10 meV per atom below the crystal.", "This is the lowest state found from eight collinear starts. The list's distances and energies, per Co, are from rougher runs with fewer k-points, on the structure relaxed from parallel spins. With the two compared states relaxed and with the full k-points, the best other state lies 15.3 meV per Co higher. The list leaves out further states, from +44 up.", "The minority spin has a gap of 0.30 eV, with the Fermi level within 0.05 eV of its upper edge."]}}